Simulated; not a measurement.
{"formula": "K2Zr3OF12", "space_group": "R-3m", "property": "elastic stiffness", "method": {"name": "r²SCAN, from the stresses under strains of about 1% with the atoms relaxed, at 0 K", "program": "dft", "known_error": "In our tests of r²SCAN on semiconductors and insulators without moments, the bulk modulus was typically 6% from the measured one (167 crystals), and the shear modulus 4%, mostly too high (57)."}, "notes": ["The constants are the independent ones, in Voigt's notation, with x along a and y in the plane of a and b.", "The first three moduli are a polycrystal's, as Hill's means of Reuss's and Voigt's bounds, and they give the sound speeds and the Debye temperature. The hydrostatic bulk modulus is a single crystal's, in the limit of zero pressure. The minimum conductivity is Cahill's estimate of what vibrations alone would carry in the same solid fully disordered, at high temperature, and isn't the crystal's.", "An elastically stable crystal can still have unstable vibrations.", "The remaining notes are on the crystal's structure and ground state.", "The gap of a halide in r²SCAN is typically 25 to 35% too narrow, by our tests."], "structure": {"cell": {"a": 7.697, "c": 28.701}, "sites": [["K", "3a", 0, 0, 0], ["K", "3b", 0, 0, 0.5], ["K", "6c", 0, 0, 0.1371], ["Zr", "18h", 0.1513, 0.8487, 0.2707], ["O", "6c", 0, 0, 0.286], ["F", "18f", 0.349, 0, 0], ["F", "18h", 0.1118, 0.8882, 0.5914], ["F", "18h", 0.1442, 0.8558, 0.2016], ["F", "18h", 0.162, 0.838, 0.9228]], "relaxed_in": "r²SCAN", "starting_structure": "a measured one from the Crystallography Open Database"}, "values": {"bulk_modulus_GPa": 63.3, "shear_modulus_GPa": 37.8, "young_modulus_GPa": 94.6, "poisson_ratio": 0.25, "elastically_stable": true, "elastic_constants_GPa": {"C11": 171, "C12": 64.0, "C13": 24.7, "C33": 71.1, "C44": 25.5, "C14": -2.5}, "density_g_per_cm3": 4.03, "hydrostatic_bulk_modulus_GPa": 55.6, "bulk_modulus_bounds_GPa": [55.6, 71.1], "shear_modulus_bounds_GPa": [34.8, 40.8], "universal_anisotropy_index": 1.1, "bulk_over_shear_modulus": 1.67, "young_moduli_along_x_y_z_GPa": [143, 143, 65.9], "linear_compressibilities_along_x_y_z_per_TPa": [3.0, 3.0, 12.0], "longitudinal_sound_speed_km_per_s": 5.31, "transverse_sound_speed_km_per_s": 3.06, "mean_sound_speed_km_per_s": 3.4, "debye_temperature_K": 424, "minimum_lattice_thermal_conductivity_W_per_m_K": 1.1}, "ground_state": {"method": "r²SCAN", "program": "dft", "energy_above_hull_meV_per_atom": 0, "magnetic_order": "none"}, "run_times": {"this_property": ["r²SCAN relaxation in a fixed cell for the elastic constants, 5 runs (36 atoms, 49 k-points): from 15 s (4 steps) to 30 s (5 steps) on 16 vCPUs (AMD EPYC), summing to 1.9 min."]}}